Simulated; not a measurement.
{"formula": "Sr6Bi2AsN", "space_group": "P2_1/c", "property": "refractive index and optical absorption", "method": {"name": "r²SCAN with spin–orbit coupling, by independent particles, with the shift that would give HSE06's gap without the coupling, and without excitons, local fields or phonons", "program": "dft", "known_error": "In our tests it missed 15 measured gaps of compounds of Tl, Pb or Bi by 0.4 eV on average, mostly too low, and eight refractive indices were 4% too high."}, "notes": ["Each transition is smeared by 0.1 eV, which limits how well an onset is placed.", "The remaining notes are on the crystal's structure and ground state.", "Without spin–orbit coupling, the gap in r²SCAN+rVV10 of a compound of Pb, Bi or Po can be far wider than the real one, as it is in PbTe and Bi₂Te₃.", "With spin–orbit coupling a gap in r²SCAN+rVV10 is usually too narrow, so it needn't be nearer the real one than the gap without."], "caution": "Some of these results are doubtful; see the notes after them.", "values": {"refractive_index_at_long_wavelengths": 3.06, "electronic_permittivity": 9.36, "refractive_index_at_589_nm": 3.69, "refractive_index_at_589_nm_by_polarisation": {"along b": 3.65, "at 53° from a": 3.67, "at 18° from c": 3.75}, "birefringence_at_long_wavelengths": 0.069, "birefringence_at_589_nm": 0.095, "abbe_number": null, "onset_of_direct_absorption_at_1_per_μm_eV": 0.79, "onset_above_band_gap_eV": 0.0, "onset_of_direct_absorption_at_10_per_μm_eV": 1.91, "direct_absorption_at_589_nm_per_μm": 16, "efficiency_of_an_ideal_solar_cell_0.5_μm_thick_by_direct_absorption_percent": 23.8}, "structure": {"cell": {"a": 7.712, "b": 7.811, "c": 13.413, "beta": 124.97}, "sites": [["Sr", "4e", 0.2005, 0.0156, 0.2664], ["Sr", "4e", 0.2577, 0.691, 0.0351], ["Sr", "4e", 0.3454, 0.2218, 0.0344], ["Bi", "4e", 0.2584, 0.0401, 0.7503], ["As", "2a", 0, 0, 0], ["N", "2d", 0.5, 0, 0.5]], "relaxed_in": "r²SCAN+rVV10", "starting_structure": "a calculated one from the Alexandria database"}, "ground_state": {"method": "r²SCAN+rVV10", "program": "dft", "energy_above_hull_meV_per_atom": 50, "magnetic_order": "none"}, "notes_on_the_results": {"notes": ["Every transition is moved up by 0.06 eV, which without the coupling would make the least direct gap 1.00 eV, as in HSE06. The coupling narrows r²SCAN's least direct gap by 0.21 eV, to 0.73 eV, which the shift makes 0.79 eV. It narrows r²SCAN's band gap by 0.21 eV, and the same change turns the 1.00 eV in HSE06 into 0.79 eV.", "All polarisations reach 1 per μm together, at 0.79 eV.", "Up to 8 eV, the mean ε₂, smoothed by 0.1 eV, has a peak of 13 at 2.9 eV.", "Light of 589 nm lies above the direct gap, so the index there is the real part of a complex one, which we haven't tested and which can change fast with the wavelength. The mean index rises by 0.0918 from 656 to 486 nm, for an Abbe number of 29.3, which doesn't count, since the crystal absorbs at or near those wavelengths.", "Sunlight (AM1.5G) offers 55.0 mA/cm² above the band gap of 0.79 eV, of which a film 500 nm thick on a mirror, with no reflection at its front, absorbs 50.9. With only the radiative loss of a perfect absorber with that gap, a film's efficiency would be 23.8%.", "Without the coupling, by the same functional and shift, absorption would reach 1 per μm at 1.00 eV, which is at its band gap of 1.00 eV; the spread between polarisations would be 0.24 eV; at 589 nm the absorption would be 11 per μm and the index 3.71; a film's efficiency would be 28.7%."]}, "run_times": {"this_property": ["r²SCAN single point (20 atoms, 18 k-points): 22 s on 4 vCPUs (AMD EPYC).", "r²SCAN single point (20 atoms, 75 k-points): 12 s on 16 vCPUs (AMD EPYC).", "r²SCAN single point with band energies, 2 runs (20 atoms, 36 k-points): 11 s (bands at 5 k-points) and 31 s (bands at 96 k-points) on 16 vCPUs (AMD EPYC).", "HSE06 single point with band energies (20 atoms, 24 k-points, bands at 4 k-points): 39 s on 32 vCPUs (AMD EPYC).", "r²SCAN+SOC single point with band energies (20 atoms, 24 k-points, with a search for the band edges over many further k-points): 33 s on 16 vCPUs (AMD EPYC).", "r²SCAN+SOC ground state and band symmetries (20 atoms, 4×4×4 k-mesh): 6.2 min on 16 vCPUs (AMD EPYC).", "r²SCAN+SOC single point with independent-particle optics (20 atoms, 36 k-points, 288-point k-mesh for the optics, 568 bands): 11 min on 16 vCPUs (AMD EPYC).", "r²SCAN single point with independent-particle optics, 2 runs (20 atoms, 284 bands): 75 s (60 k-points, k·p interpolation between the k-points) and 78 s (36 k-points, 288-point k-mesh for the optics) on 16 vCPUs (AMD EPYC).", "Together these used 5.9 vCPU-hours."]}}